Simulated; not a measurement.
{"formula": "TlLaTeS", "space_group": "R-3m", "property": "electric field gradients and quadrupole couplings", "method": {"name": "r²SCAN+rVV10", "program": "dft", "known_error": "In our tests on 74 crystals, 83 quadrupole couplings of various elements lay typically 10% from the measured ones, and within 25% four times in five, though small ones can be far off."}, "notes": ["The gradients are for atoms at rest. Vzz is the tensor's principal value of largest size. A coupling is the size of eQVzz/h, for the isotope's tabulated quadrupole moment Q (Stone, IAEA, INDC(NDS)-0833, 2021).", "Spin–orbit coupling is left out, which can move the gradients at and beside Tl and Te. In our tests it moved some heavy elements' by next to nothing, and Bi's in Bi₂Se₃ by over half.", "We haven't compared a gradient at Tl with measurement, so the known error doesn't cover it.", "The remaining notes are on the crystal's structure and ground state.", "The gap in r²SCAN+rVV10 is typically 20 to 30% too narrow, by our tests.", "With spin–orbit coupling a gap in r²SCAN+rVV10 is usually too narrow, so it needn't be nearer the real one than the gap without."], "values": {"sites": {"Tl": {"Vzz_1e21_V_per_m2": -3.46, "asymmetry": 0.0}, "La": {"Vzz_1e21_V_per_m2": 4.06, "asymmetry": 0.0, "Vzz_axis": "along c (towards a neighbouring S)", "isotope": "139La", "quadrupole_coupling_size_MHz": 20.2, "highest_NQR_line_MHz": 4.34}, "Te": {"Vzz_1e21_V_per_m2": -3.11, "asymmetry": 0.0}, "S": {"Vzz_1e21_V_per_m2": -0.39, "asymmetry": 0.0, "isotope": "33S", "quadrupole_coupling_size_MHz": 0.649, "highest_NQR_line_MHz": 0.325}}}, "structure": {"cell": {"a": 4.692, "c": 41.762}, "sites": [["Tl", "6c", 0, 0, 0.197], ["La", "6c", 0, 0, 0.3774], ["Te", "6c", 0, 0, 0.0941], ["S", "6c", 0, 0, 0.3079]], "relaxed_in": "r²SCAN+rVV10", "starting_structure": "a calculated one from the Alexandria database"}, "ground_state": {"method": "r²SCAN+rVV10", "program": "dft", "energy_above_hull_meV_per_atom": 31, "magnetic_order": "none"}, "run_times": {"this_property": ["r²SCAN+rVV10 single point with electric field gradients (8 atoms, 169 k-points): 16 s on 4 vCPUs (AMD EPYC)."]}}